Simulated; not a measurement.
{"material": "amorphous Si₄₆Al₃₅Ca₁₉ oxynitride with 32% N", "family": "silicate glasses and oxynitrides", "design": {"base": "Si", "second": "Al", "second_percent": 35, "third": "Ca", "third_percent": 19, "fourth": null, "fourth_percent": 0, "nitrogen": 32}, "nominal_atomic_percent": {"Al": 14.53, "Ca": 7.89, "N": 18.72, "O": 39.78, "Si": 19.09}, "method": "One cell of this glass, which learned potentials quenched from the melt and DFT then relaxed. One cell's values scatter about the glass's. Springs kept the hot anions from pairing. So fast a quench leaves more disorder than a real glass has, and the composition may really crystallise or unmix. VASP then calculated the cells in r²SCAN+rVV10 at one k-point, without spin. A cell counts as relaxed if no force is over 0.15 eV/Å. A learned potential proposes how the ions follow a strain or a field, and directions in which it slides are pinned. That can leave one cell's modulus a fifth too high. The moduli are Voigt's averages, an upper bound. Neighbours are counted within 1.32 times the cation's usual distance to its three nearest anions, and their means are over the cations. The mean bond length averages each kind of bond's median. The formation energy is from the elements' crystals and molecules, whose runs had their own cutoff and k-meshes, with no correction. The electrons' responses are plain r²SCAN's. The spectrum is of independent electrons on a finer mesh, with the empty bands raised by HSE06's shift. Tauc's line is fitted where α is 30,000 to 200,000 per cm, and no gap is given where it ends well below the cells' lowest transitions. The index is at 633 nm, from ε∞ in a finite field, with that spectrum's dispersion.", "check_against_measurements": {"summary": "Against measurements on dense films and bulk glasses of oxides and oxynitrides, this method's mean error, and its root-mean-square error in a change, were: density 1% low and 5% (45 cases); Young's modulus 18% low and 21% (29 cases); index 1% high and 3% (34 cases); dielectric constant κ 3% low and 37% (76 cases); Tauc gap 13% low and 23% (31 cases, and 1 with no value). Over amorphous materials of all sorts, they were 1% high and 2% for 50 bond lengths, and 1% high and 13% for 53 coordination numbers. No formation energy or thermal conductivity was compared.", "properties": {"density": {"bar": "met", "least_change_taken_as_resolved": "12%"}, "Young's modulus": {"bar": "missed, with an error in a change of 21% (23% among films), against a bar of 11% and 64% for predicting no change", "least_change_taken_as_resolved": "26%"}, "refractive index": {"bar": "missed, with an error in a change of 4.1% among films, against a bar of 3.5% and 19% for predicting no change", "least_change_taken_as_resolved": "7%"}, "dielectric constant κ": {"bar": "missed, with an error in a change of 37% (45% among films), against a bar of 15% and 90% for predicting no change", "least_change_taken_as_resolved": "45%"}, "Tauc gap": {"bar": "missed, with an error in a change of 23%, against a bar of 9% and 39% for predicting no change", "least_change_taken_as_resolved": "26%"}, "mean bond length": {"bar": "missed, with an error in a change of 2.7% among films, against a bar of 2% and 22% for predicting no change", "least_change_taken_as_resolved": "4%"}, "mean coordination number": {"bar": "missed, with an error in a change of 13% (15% among films), against a bar of 10% and 69% for predicting no change", "least_change_taken_as_resolved": "17%"}}}, "atoms_in_the_cell": {"Al": 15, "Ca": 8, "N": 19, "O": 40, "Si": 19}, "density_g_per_cm3": 2.889, "youngs_modulus_gpa": 134.394, "mean_coordination": 4.571, "mean_bond_length_angstrom": 1.953, "formation_energy_ev_per_atom": -2.499, "static_dielectric_constant": 8.792, "refractive_index": 1.764, "tauc_gap_ev": 5.16, "bulk_modulus_gpa": 100.159, "shear_modulus_gpa": 52.647, "electronic_dielectric_constant": 3.042, "hse06_gap_between_levels_at_gamma_ev": 3.545, "failures": [], "structure_from_the_learned_potential": {"cubic_cell_side_angstrom": 10.773, "positions_angstrom": {"Al": [[5.647, 8.023, 0.254], [1.647, 7.665, 2.969], [2.006, 0.815, 8.169], [8.939, 4.479, 7.583], [10.01, 5.809, 3.446], [4.809, 10.273, 1.048], [4.455, 3.139, 4.155], [10.064, 3.076, 4.91], [10.099, 6.767, 1.042], [7.139, 2.34, 1.877], [7.106, 2.637, 5.593], [1.461, 10.654, 1.253], [4.146, 1.846, 1.421], [7.105, 5.834, 9.662], [4.718, 9.976, 8.404]], "Ca": [[0.578, 10.356, 4.141], [9.833, 1.78, 7.585], [1.264, 3.65, 2.673], [4.333, 5.144, 1.18], [3.184, 7.683, 5.99], [8.115, 8.44, 3.052], [4.85, 0.047, 4.613], [1.757, 4.679, 7.033]], "N": [[3.466, 4.258, 3.131], [0.331, 3.114, 0.419], [10.632, 0.06, 0.184], [5.863, 1.152, 0.878], [5.36, 8.799, 1.928], [10.359, 5.998, 10.147], [8.795, 1.809, 5.275], [6.817, 6.63, 0.458], [5.479, 9.79, 10.111], [0.209, 6.752, 7.286], [8.414, 6.13, 8.274], [9.829, 8.628, 9.113], [6.614, 4.085, 1.731], [3.536, 2.694, 5.765], [6.224, 6.492, 3.278], [6.13, 3.811, 4.654], [0.549, 6.373, 2.312], [3.383, 7.017, 3.037], [3.748, 0.586, 7.754]], "O": [[1.921, 5.609, 5.002], [1.208, 8.085, 4.764], [4.329, 1.7, 3.131], [7.395, 10.21, 5.106], [4.296, 7.034, 10.287], [3.209, 3.123, 0.583], [5.999, 6.778, 8.369], [0.918, 2.408, 4.632], [1.982, 1.465, 9.761], [0.741, 1.289, 2.154], [2.382, 0.286, 5.205], [10.282, 9.077, 6.22], [8.044, 10.303, 10.567], [10.077, 3.979, 6.404], [9.637, 6.932, 4.75], [6.729, 4.169, 9.619], [9.46, 8.416, 0.987], [8.704, 6.15, 2.205], [9.958, 4.11, 3.565], [8.796, 1.95, 1.326], [6.97, 5.935, 5.957], [8.715, 10.528, 7.504], [7.795, 8.237, 6.722], [5.866, 1.496, 6.159], [6.09, 9.965, 7.386], [4.866, 8.605, 4.636], [1.474, 9.279, 2.3], [7.574, 3.288, 7.334], [0.513, 10.655, 8.017], [3.227, 0.285, 1.085], [3.422, 5.968, 7.835], [4.467, 5.867, 5.176], [9.23, 10.4, 3.399], [6.953, 1.478, 9.168], [9.697, 3.66, 8.96], [1.565, 4.177, 9.402], [3.899, 8.462, 8.062], [5.007, 2.994, 8.107], [1.363, 2.074, 7.087], [7.055, 1.317, 3.376]], "Si": [[10.76, 7.537, 5.784], [8.243, 0.598, 4.204], [7.46, 9.818, 6.68], [10.743, 4.337, 9.995], [1.898, 2.895, 10.407], [4.25, 6.993, 8.667], [7.24, 6.847, 7.225], [10.313, 1.587, 1.006], [4.918, 7.781, 3.236], [6.655, 0.343, 10.331], [7.096, 5.659, 1.895], [2.091, 1.82, 5.599], [10.031, 6.933, 8.693], [10.107, 9.619, 7.744], [4.49, 1.917, 6.976], [9.521, 9.584, 10.623], [3.219, 5.598, 4.048], [6.0, 5.46, 4.712], [6.526, 2.959, 8.624]]}}, "structure_relaxed_by_dft": {"cubic_cell_side_angstrom": 10.757, "positions_angstrom": {"Al": [[5.622, 8.021, 0.256], [1.654, 7.633, 2.962], [1.99, 0.828, 8.153], [8.923, 4.495, 7.555], [9.985, 5.792, 3.436], [4.818, 10.271, 1.075], [4.484, 3.11, 4.15], [10.05, 3.07, 4.881], [10.1, 6.764, 1.043], [7.136, 2.34, 1.863], [7.113, 2.622, 5.591], [1.469, 10.635, 1.268], [4.145, 1.853, 1.446], [7.096, 5.828, 9.675], [4.698, 9.967, 8.399]], "Ca": [[0.55, 10.295, 4.147], [9.8, 1.794, 7.572], [1.278, 3.67, 2.671], [4.358, 5.141, 1.173], [3.169, 7.641, 5.994], [8.032, 8.459, 2.922], [4.777, 0.02, 4.697], [1.748, 4.649, 7.012]], "N": [[3.505, 4.23, 3.11], [0.331, 3.117, 0.415], [10.633, 0.058, 0.197], [5.85, 1.16, 0.873], [5.375, 8.789, 1.947], [10.356, 6.006, 10.138], [8.798, 1.783, 5.255], [6.789, 6.637, 0.48], [5.47, 9.77, 10.111], [0.211, 6.732, 7.281], [8.396, 6.138, 8.285], [9.821, 8.631, 9.09], [6.615, 4.079, 1.712], [3.544, 2.671, 5.744], [6.227, 6.479, 3.288], [6.147, 3.796, 4.651], [0.557, 6.344, 2.31], [3.389, 6.99, 3.03], [3.741, 0.597, 7.737]], "O": [[1.927, 5.562, 4.979], [1.208, 8.044, 4.754], [4.335, 1.653, 3.155], [7.369, 10.193, 5.084], [4.261, 7.036, 10.288], [3.211, 3.129, 0.596], [5.972, 6.799, 8.375], [0.932, 2.44, 4.612], [1.98, 1.478, 9.745], [0.759, 1.304, 2.151], [2.337, 0.275, 5.204], [10.275, 9.058, 6.201], [8.036, 10.294, 10.533], [10.042, 3.986, 6.364], [9.617, 6.89, 4.754], [6.726, 4.17, 9.605], [9.446, 8.401, 0.966], [8.696, 6.145, 2.188], [9.93, 4.089, 3.524], [8.787, 1.944, 1.304], [6.956, 5.92, 5.981], [8.688, 10.527, 7.473], [7.798, 8.229, 6.729], [5.876, 1.495, 6.177], [6.049, 9.916, 7.358], [4.849, 8.574, 4.658], [1.477, 9.254, 2.309], [7.576, 3.277, 7.323], [0.499, 10.663, 7.993], [3.23, 0.285, 1.098], [3.409, 5.967, 7.814], [4.467, 5.842, 5.172], [9.203, 10.361, 3.365], [6.936, 1.472, 9.141], [9.698, 3.677, 8.925], [1.576, 4.19, 9.39], [3.845, 8.465, 8.074], [4.994, 3.011, 8.1], [1.359, 2.099, 7.075], [7.053, 1.316, 3.35]], "Si": [[10.738, 7.507, 5.775], [8.227, 0.585, 4.179], [7.432, 9.806, 6.659], [10.729, 4.346, 9.982], [1.902, 2.905, 10.397], [4.225, 6.995, 8.664], [7.225, 6.848, 7.236], [10.309, 1.585, 1.002], [4.916, 7.761, 3.247], [6.64, 0.347, 10.318], [7.09, 5.65, 1.9], [2.083, 1.824, 5.583], [10.025, 6.933, 8.684], [10.083, 9.615, 7.717], [4.485, 1.923, 6.972], [9.518, 9.581, 10.596], [3.236, 5.567, 4.033], [6.008, 5.441, 4.717], [6.521, 2.962, 8.607]]}}, "run_times": ["melt and quench on the learned potential PET-MAD-S 1.6 (with VASP's single points, to correct its pressure), 6 runs (97 to 101 atoms): 5,399 to 7,620 s each on 4 vCPUs (AMD EPYC, Intel Xeon).", "r²SCAN+rVV10 relaxation in VASP, 6 runs (97 to 101 atoms): 286 to 587 s each on 16 vCPUs (AMD EPYC, Intel Xeon).", "r²SCAN response to a field in VASP, 4 runs (99 to 101 atoms): 839 to 1,953 s each on 16 vCPUs (AMD EPYC, Intel Xeon).", "r²SCAN+rVV10 force constants in VASP, 4 runs (99 to 101 atoms): 468 to 1,291 s each on 16 vCPUs (AMD EPYC, Intel Xeon).", "r²SCAN+rVV10 elastic constants in VASP, 6 runs (97 to 101 atoms): 562 to 1,413 s each on 16 vCPUs (AMD EPYC, Intel Xeon).", "HSE06 levels in VASP, 4 runs (99 to 101 atoms): 160 to 707 s each on 16 vCPUs (AMD EPYC).", "r²SCAN optical spectrum in VASP, 4 runs (99 to 101 atoms): 376 to 1,486 s each on 16 vCPUs (AMD EPYC, Intel Xeon)."]}